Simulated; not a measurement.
{"formula": "Ba2V2O7", "space_group": "P-1", "property": "core-level binding energy in X-ray photoemission", "of": {"line": "O 1s"}, "method": {"name": "HSE06 without the valence electrons' spin–orbit coupling, with a core electron taken out of one atom in a supercell of 88 atoms, and the valence electrons relaxed (ΔSCF)", "program": "dft", "known_error": "In our tests without moments, this calculation in HSE06 missed 25 measured lines of B to Ti by 0.45 eV on average, mostly on the low side."}, "notes": ["The hole leaves the supercell charged. The DFT code adds 0.52 eV for its periodic images, with the electrons' permittivity of 3.3 to 3.5 that it gives in r²SCAN.", "Counted from the valence band's top, an energy tells as much of that top as of the atom's charge, and a spectrum that is counted from the Fermi level would lie higher.", "The sites of O are numbered as the structure lists them, and a value without a site is the mean over its atoms.", "The energies are the calculation's own, with no measured line to set their scale. In the supercell, the DFT code's search for a lower state of the electrons was off. Satellites, vibrations and surfaces are left out.", "The remaining notes are on the crystal's structure and ground state.", "In our tests on thirteen oxides of pentavalent V, the gap in r²SCAN was from 13% narrower than the measured one to 30% wider, and more often wider."], "caution": "The crystal's structure or ground state is in some doubt; see the notes after the results.", "values": {"binding_energy_from_the_valence_band_top_eV": 526.43, "binding_energy_from_the_valence_band_top_by_site_eV": {"O1": 526.29, "O2": 526.39, "O3": 526.23, "O4": 527.11, "O5": 526.34, "O6": 526.32, "O7": 526.46, "O8": 527.01, "O9": 526.31, "O10": 526.49, "O11": 526.19, "O12": 526.28, "O13": 526.23, "O14": 526.38}, "counted_from": "the valence band's top"}, "structure": {"cell": {"a": 7.337, "b": 7.343, "c": 13.572, "alpha": 80.78, "beta": 87.63, "gamma": 89.58}, "sites": [["Ba", "2i", 0.0863, 0.3308, 0.1576], ["Ba", "2i", 0.229, 0.741, 0.345], ["Ba", "2i", 0.3303, 0.2845, 0.8582], ["Ba", "2i", 0.3604, 0.8704, 0.6416], ["V", "2i", 0.1575, 0.8092, 0.0842], ["V", "2i", 0.172, 0.1962, 0.4134], ["V", "2i", 0.23, 0.4011, 0.6036], ["V", "2i", 0.433, 0.8026, 0.8942], ["O", "2i", 0.0049, 0.3233, 0.9541], ["O", "2i", 0.0078, 0.1196, 0.3478], ["O", "2i", 0.0563, 0.9517, 0.1535], ["O", "2i", 0.0911, 0.2853, 0.5249], ["O", "2i", 0.0935, 0.4419, 0.701], ["O", "2i", 0.2912, 0.6626, 0.1586], ["O", "2i", 0.2951, 0.3526, 0.3358], ["O", "2i", 0.2977, 0.9228, 0.9782], ["O", "2i", 0.2992, 0.6676, 0.8361], ["O", "2i", 0.3147, 0.0165, 0.4473], ["O", "2i", 0.3127, 0.598, 0.5393], ["O", "2i", 0.3975, 0.2603, 0.6536], ["O", "2i", 0.3973, 0.3173, 0.0477], ["O", "2i", 0.4803, 0.0331, 0.1957]], "relaxed_in": "r²SCAN", "starting_structure": "a calculated one from the Materials Project"}, "ground_state": {"method": "r²SCAN", "program": "dft", "energy_above_hull_meV_per_atom": 0, "magnetic_order": "none"}, "notes_on_the_results": {"notes": ["The same calculation in plain r²SCAN gives a mean of 527.84 eV. Part of that difference is the core's own, and alike in all of the element's crystals.", "The remaining notes are on the crystal's structure and ground state.", "Learned potentials relaxed some other structures of this formula and put them higher, and DFT didn't calculate them, so one may still be lower."]}, "run_times": {"this_property": ["HSE06 single point (44 atoms, 8 k-points): 5.4 min on 16 vCPUs (AMD EPYC).", "r²SCAN DFPT permittivity and Born charges with their ground state (44 atoms, 18 k-points): 6.8 min on 16 vCPUs (AMD EPYC).", "pydefect, image-charge correction: 3 s on 4 vCPUs (Intel Xeon).", "HSE06 ΔSCF core-level binding energy from a ground state and a spin-polarised core-hole run, 14 runs (88 atoms, 4 k-points): 39 to 86 min each on 32 vCPUs, summing to 12 h.", "r²SCAN single point (44 atoms, 8 k-points): 17 s on 4 vCPUs (AMD EPYC).", "r²SCAN ΔSCF core-level binding energy from a ground state and a spin-polarised core-hole run, 14 runs (88 atoms, 4 k-points): 67 s to 2.6 min each on 16 vCPUs, summing to 22 min.", "Together these used 382 vCPU-hours."]}}